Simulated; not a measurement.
{"formula": "C4H4N4O2", "space_group": "Pccn", "property": "electric field gradients and quadrupole couplings", "method": {"name": "r²SCAN+rVV10", "program": "dft", "known_error": "In our tests on 74 crystals, 83 quadrupole couplings of various elements lay typically 10% from the measured ones, and within 25% four times in five, though small ones can be far off."}, "notes": ["The gradients are for atoms at rest. Vzz is the tensor's principal value of largest size. A coupling is the size of eQVzz/h, for the isotope's tabulated quadrupole moment Q (Stone, IAEA, INDC(NDS)-0833, 2021). A site's number counts its element's sites in the structure's order.", "Our tests had no ²H, and no ¹⁴N in a molecule. Where water or a CH₃, NH₃ or NH₄ group turns, a measured coupling is an average, and can be far smaller.", "The remaining notes are on the crystal's structure and ground state.", "In a crystal of molecules, the gap in r²SCAN+rVV10 was typically 35 to 45% narrower than by G₀W₀ in our tests."], "caution": "The crystal's structure or ground state is in some doubt; see the notes after the results.", "structure": {"cell": {"a": 3.984, "b": 6.72, "c": 20.988}, "sites": [["C", "4c", 0.25, 0.25, 0.0481], ["C", "4c", 0.25, 0.25, 0.1751], ["C", "8e", 0.0908, 0.0991, 0.141], ["H", "8e", 0.0357, 0.0216, 0.8344], ["H", "8e", 0.1333, 0.1356, 0.9617], ["O", "8e", 0.0502, 0.1409, 0.2709], ["N", "4c", 0.25, 0.25, 0.243], ["N", "4c", 0.25, 0.25, 0.4851], ["N", "8e", 0.0914, 0.0968, 0.0782]], "relaxed_in": "r²SCAN+rVV10", "starting_structure": "a measured one from the Crystallography Open Database"}, "values": {"sites": {"C1": {"Vzz_1e21_V_per_m2": 2.76, "asymmetry": 0.24}, "C2": {"Vzz_1e21_V_per_m2": 2.7, "asymmetry": 0.58}, "C3": {"Vzz_1e21_V_per_m2": 4.33, "asymmetry": 0.46}, "H1": {"Vzz_1e21_V_per_m2": 2.69, "asymmetry": 0.06, "isotope": "2H", "quadrupole_coupling_size_MHz": 0.186, "highest_NQR_line_MHz": 0.142}, "H2": {"Vzz_1e21_V_per_m2": 2.96, "asymmetry": 0.19, "isotope": "2H", "quadrupole_coupling_size_MHz": 0.205, "highest_NQR_line_MHz": 0.163}, "O": {"Vzz_1e21_V_per_m2": -21.4, "asymmetry": 0.77, "isotope": "17O", "quadrupole_coupling_size_MHz": 13.3, "highest_NQR_line_MHz": 3.64}, "N1": {"Vzz_1e21_V_per_m2": -1.91, "asymmetry": 0.56, "Vzz_axis": "along c", "isotope": "14N", "quadrupole_coupling_size_MHz": 0.945, "highest_NQR_line_MHz": 0.842}, "N2": {"Vzz_1e21_V_per_m2": -5.6, "asymmetry": 0.49, "Vzz_axis": "at 90° to the line to its nearest atom, an H", "isotope": "14N", "quadrupole_coupling_size_MHz": 2.77, "highest_NQR_line_MHz": 2.42}, "N3": {"Vzz_1e21_V_per_m2": -7.81, "asymmetry": 0.13, "Vzz_axis": "at 55° to its shortest bond (to C)", "isotope": "14N", "quadrupole_coupling_size_MHz": 3.86, "highest_NQR_line_MHz": 3.02}}}, "ground_state": {"method": "r²SCAN+rVV10", "program": "dft", "energy_above_hull_meV_per_atom": 386, "magnetic_order": "none"}, "notes_on_the_results": {"notes": ["By Löwdin's projections, N1's p orbital along the axis of Vzz holds 1.13 electrons, and the two across it 1.06 each on average; N2's p orbital along the axis of Vzz holds 1.59 electrons, and the two across it 1.30 each on average; N3's p orbital along the axis of Vzz holds 1.58 electrons, and the two across it 1.18 each on average. These counts move charge from anions to cations, so they compare only between sites with like neighbours, and to about 0.03 electron. In our tests such counts followed large changes of a gradient, but not always those of about 10%.", "The remaining notes are on the crystal's structure and ground state.", "Another structure of this formula, one from the Materials Project in space group Pnma, made of separate C₂H₂ON₂ molecules, lies 128 meV per atom below the crystal."]}, "run_times": {"this_property": ["r²SCAN+rVV10 single point with electric field gradients (56 atoms, 80 k-points): 21 s on 16 vCPUs (Intel Xeon).", "r²SCAN+rVV10 single point (56 atoms, 80 k-points): 13 s on 16 vCPUs (AMD EPYC).", "Together these used 9.1 vCPU-minutes."]}}